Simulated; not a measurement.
{"formula": "Tl2Mn3Cl8", "space_group": "C2/m", "property": "magnetic ground state among collinear orders", "method": {"name": "r²SCAN+U+rVV10 (U = 1.7 eV on Mn)", "program": "dft", "known_error": "On oxides and halides with a U in our tests, it told rightly whether a magnet has a net moment or is an antiferromagnet in 158 of 184, missed measured ordered moments by 0.3 μB on average, and gave an order to 10 of 11 that really have none. Its competing phases and elements may have used any of our builds. Put on one zero, their energies agreed within 0.13 meV per atom in nine of ten, but about one magnetic run in fifty ended in another state."}, "notes": ["The moments are spins alone, and a site's is that within a sphere whose radius is about 0.4 of its atom's shortest bond.", "A label such as Mn1 counts that element's sites, in the structure's order.", "The values with spin–orbit coupling rest on a further run, with no atom moved and the spins started along c. All the others leave it out.", "In our tests on five chlorides and bromides, the gap in r²SCAN with a U was up to 1.5 eV too narrow.", "With spin–orbit coupling a gap in r²SCAN+U+rVV10 is usually too narrow, so it needn't be nearer the real one than the gap without."], "caution": "Some of these results are doubtful; see the notes after them.", "values": {"magnetic_order": "antiferromagnetic", "kind_of_order_is_decided_in_this_method": true, "net_moment_μB_per_formula_unit": 0.0, "site_moments_μB": {"Mn1": [4.47, -4.47], "Mn2": [4.48, -4.48], "Cl1": [0.06, -0.06], "Cl3": [0.05, -0.05]}, "with_spin_orbit": {"sizes_of_spin_moments_μB": {"Mn": 4.47}}, "without_it_on_the_same_k_points": {"sizes_of_spin_moments_μB": {"Mn": 4.48}}, "list_of_orders": [{"order": "the ground state's order (spins opposed in all of the Mn2–Mn2 pairs at 3.61 Å, none of the Mn1–Mn2 pairs at 3.80 Å and half at 7.58 Å)", "energy_meV_per_magnetic_atom": -0.9}, {"order": "spins opposed in none of the Mn2–Mn2 pairs at 3.61 Å, none of the Mn1–Mn2 pairs at 3.80 Å and all at 7.58 Å", "energy_meV_per_magnetic_atom": -0.5}, {"order": "parallel spins", "energy_meV_per_magnetic_atom": 0}]}, "structure": {"cell": {"a": 15.258, "b": 7.496, "c": 6.521, "beta": 107.13}, "sites": [["Tl", "4i", 0.2649, 0, 0.8342], ["Mn", "2a", 0, 0, 0], ["Mn", "4h", 0, 0.2605, 0.5], ["Cl", "4i", 0.0962, 0, 0.3976], ["Cl", "4i", 0.394, 0, 0.5497], ["Cl", "8j", 0.0938, 0.2355, 0.8888]], "relaxed_in": "r²SCAN+U+rVV10 (U = 1.7 eV on Mn)", "starting_structure": "a calculated one from the Alexandria database"}, "ground_state": {"method": "r²SCAN+U+rVV10", "program": "dft", "energy_above_hull_meV_per_atom": 40}, "notes_on_the_results": {"notes": ["By their coarse meshes of k-points, the list's energies can be several meV off.", "Spins are opposed in all of the Mn2–Mn2 pairs at 3.59 Å and in none of the Mn1–Mn2 pairs at 3.80 Å. The spins form (110) layers 1.7 to 3.2 Å apart, three up and three down.", "This is the lowest state found from 12 collinear starts. The list's distances and energies, per Mn, are from rougher runs with fewer k-points, on the structure relaxed from parallel spins. With the two compared states relaxed and with the full k-points, this state lies 1.1 meV per Mn below parallel spins. The list leaves out further states, from +0.9 up."]}}